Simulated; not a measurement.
{"formula": "Gd3Ga5O12", "space_group": "Ia-3d", "property": "the elastic constants, and the bulk, shear and Young's moduli", "method": {"name": "small strains, starting from the crystal as relaxed in rVV10", "program": "VASP 6.6.1", "run_in": "rVV10", "as_run": ["VASP strained the relaxed crystal, in rVV10."], "in_general": "The cell is strained slightly along each independent direction, its atoms are relaxed, and the elastic constants are read from the stresses, in the ground state's own method and magnetic order. The moduli are Hill's means for a dense polycrystal at 0 K. They say how a perfect crystal gives at first, and nothing of when it yields or breaks. Our DFT code, VASP or ABINIT gives the forces and stresses, and our own scripts fit the constants to them. Outside our DFT code they also relax the atoms, and they correct VASP's stress for its cutoff."}, "notes": ["VASP strained the relaxed crystal, in rVV10."], "structure": {"cell": {"a": 12.553}, "sites": [["Gd", "24c", 0.125, 0, 0.25], ["Ga", "16a", 0, 0, 0], ["Ga", "24d", 0.375, 0, 0.25], ["O", "96h", 0.028, 0.0552, 0.6497]], "relaxed_in": "rVV10", "starting_structure": "a measured one from the Crystallography Open Database"}, "values": {"bulk_modulus_in_GPa": 154, "shear_modulus_in_GPa": 76, "Young's_modulus_in_GPa": 196}, "notes_on_the_results": {"notes": ["Elastic constants in GPa (atoms relaxed under strains of about 1%, averaged over magnetic domains): C₁₁ = 251, C₁₂ = 106, C₄₄ = 78.4.", "A polycrystal, by Hill's mean: bulk modulus 154 GPa, shear modulus 76.0 GPa, Young's modulus 196 GPa, Poisson's ratio 0.29."]}, "run_times": {"this_calculation": ["The learned potential PET-OMat, finite-difference Hessian to precondition DFT's relaxation, 5 runs (80 atoms): 17 to 29 s each on 4 vCPUs (Intel Xeon), summing to 2.1 min.", "VASP, rVV10 relaxation in a fixed cell for the elastic constants, 5 runs (80 atoms, 3×3×3 k-mesh, spin-polarised): from 70 min (2 steps) to 2.1 h (3 steps) on 32 vCPUs, summing to 9.2 h.", "Together these used 294 vCPU-hours."]}}